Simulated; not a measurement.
{"formula": "Ba2CaLa", "space_group": "P4mm", "property": "magnetic moments under pressure", "method": {"name": "r²SCAN, from cells of slightly less and more volume with the shape and atoms relaxed, at 0 K", "program": "dft", "known_error": "In our tests of r²SCAN on three strongly magnetic metals, the net moment's fall with pressure was within 12% of the measured one in two of them, but three times too small in YFe₂, and in 29 crystals whose d ln m/d ln V was 1 or more, another meta-GGA found no magnetic order in half, and typically differed by a factor of two in the rest."}, "notes": ["The remaining notes are on the crystal's structure and ground state.", "r²SCAN can give a metal moments that are too large, or that the real one lacks, and can choose the wrong order."], "structure": {"cell": {"a": 4.439, "c": 10.753}, "sites": [["Ba", "1a", 0, 0, 0], ["Ba", "1b", 0.5, 0.5, 0.3265], ["Ca", "1a", 0, 0, 0.5721], ["La", "1b", 0.5, 0.5, 0.7594]], "relaxed_in": "r²SCAN", "starting_structure": "a calculated one from the Alexandria database"}, "values": {"log_moment_slope_with_log_volume": 0.72, "hydrostatic_bulk_modulus_GPa": 11.5}, "ground_state": {"method": "r²SCAN", "program": "dft", "energy_above_hull_meV_per_atom": 82, "magnetic_order": "ferromagnetic"}, "notes_on_the_results": {"notes": ["With 2% less and more volume (steps of 0.02 in ln V), and the shape and atoms relaxed, in the same magnetic order, the pressure changes by +0.24 and −0.22 GPa, which is a bulk modulus of 11.5 GPa. Each 1% of volume changes a by 0.32% and c by 0.36%.", "The integral of the spin density's size, which is 0.59 μB per atom, changes by −1.52% when squeezed and by +1.35% when stretched, so d ln m/d ln V is 0.72. The net moment changes by −0.024 and +0.022 μB per formula unit."]}, "run_times": {"this_property": ["r²SCAN relaxation in a fixed cell, 5 runs (4 atoms, 968 k-points, spin-polarised): from 42 s (1 step) to 1.7 min (3 steps) on 16 vCPUs (Intel Xeon), summing to 5.9 min."]}}